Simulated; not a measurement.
{"material": "Bi(0001) on HfO₂(−111) (baddeleyite structure)", "family": "metal films on oxides and halides", "design": {"metal": "Bi(0001)", "substrate": "HfO2(-111)"}, "interface": "Bi(0001) on HfO₂(−111) (baddeleyite structure)", "metal_structure": "α-arsenic", "model": "A clean film on a clean face, at 0 K. It is strained to a common cell with at least six of its atoms to a layer, and never to a smaller one or a multiple of that, even where the two lattices match, so it usually meets the face at many different sites. The work of adhesion is the work to part them, or twice the metal's surface energy if that is less. The contact angle follows from it by the Young–Dupré equation.", "method": "r²SCAN+rVV10 with PAW at 450 eV, in the DFT code. The learned potential PET-MAD searched for the face's reconstruction and the film's placing, and DFT relaxed the lowest that it found, with the ceramic's lower half held and the film's outer layers rigid. There is no dipole correction. Each material's crystal and surface energy, and an insulator's band edges, were calculated once beforehand, and aren't among this design's timed runs.", "check_against_measurements": {"summary": "The work of adhesion was compared with published wetting, mostly read at second hand (Harding 1970, Ogino 1973, Li 1992, Gladkikh 2015, and others). Nearly all is of liquid drops, whose works were divided by 0.78, the median ratio of the liquids' measured tensions to the calculated surface energies. On 46 pairs, changes were 0.73 J/m² off, against 0.84 for predicting none, but changes of substrate alone were no better than predicting none, and Fe, Co and Ni on silica came out about 1 J/m² too low. So the least change is supported only for a change of metal. A single contact angle, fitted to all pairs, does better, at 0.60. Pairs that reacted in the laboratory were left out, though some are allowed here, such as Ti on MgO. The angle was not scored, and the height and the barrier are unchecked. Three pairs that were found later, on Y₂O₃ and BaTiO₃, were missed by 0.4 to 0.6 J/m², and leave those figures nearly as they are. Only 16 of the listed crystals were compared, so the rest are unchecked, as are films of Sb, Bi and compounds.", "properties": {"work of adhesion": {"bar": "missed, with an error in a change of 0.73 J/m² where at most 0.45 was allowed, and 73% of signs right where 80% were needed", "least_change_taken_as_resolved": "0.8 J/m²"}}, "failed": {"a work of adhesion's change between two substrates": "an error in a change of 0.68 J/m², against a bar of 0.45 and 0.60 for predicting no change"}}, "known_limit": "The work to part is the strained film's, while the metal's surface energy is the unstrained one. The contact angle, the cap on the work of adhesion and any interface energy therefore mix the two, and may be biased where the strain changes the film's area by over 5%, as it does in this cell. The size of that bias wasn't calculated.", "warnings": ["To fit the cell, the film is strained by over 7% in one direction, far more than a thick film would hold. The work to part is that strained film's, while the metal's surface energy, which sets the contact angle and caps the work of adhesion, is the unstrained one.", "There is no spin–orbit coupling, which weakens the bonds of metallic bismuth, and lowers the conduction edge of a compound of lead or bismuth."], "work_of_adhesion_J_per_m2": 0.37, "work_to_part_J_per_m2": 0.37, "work_to_part_before_sides_relax_J_per_m2": 0.42, "work_to_part_by_PET_MAD_J_per_m2": 0.16, "given_back_as_sides_relax_J_per_m2": {"film": 0.01, "ceramic": 0.04}, "contact_angle_degrees": 78, "metal_surface_energy_J_per_m2": 0.31, "ceramic_surface_energy_mean_of_both_faces_J_per_m2": 1.49, "first_layer_above_highest_ceramic_atom_angstrom": 2.34, "first_layer_to_nearest_ceramic_atom": {"Bi–O": {"least_angstrom": 2.5, "mean_angstrom": 3.18, "film_atoms": 7, "film_atoms_near_the_least": 1, "near_means_within_angstrom": 0.35}, "Bi–Hf": {"least_angstrom": 3.46, "mean_angstrom": 3.78, "film_atoms": 7, "film_atoms_near_the_least": 4, "near_means_within_angstrom": 0.35}}, "in_the_top_angstrom_of_a_cell_of_the_bare_face": "4 O and 1 Hf", "area_angstrom2": 131.0, "film_principal_strains": [0.0902, -0.0303], "angle_as_laid_between_film_shortest_in_plane_bond_and_face_shortest_repeat_degrees": 12.1, "k_mesh": [3, 3, 1], "electron_barrier_with_HSE06_edges_eV": 2.03, "ceramic_HSE06_gap_on_its_mesh_eV": 5.71, "barrier_range_over_the_middle_atoms_eV": 0.98, "barrier_definition": "The bulk's HSE06 conduction edge, lined up on the electrostatic potential at the slab's middle atoms, less the slab's r²SCAN+rVV10 Fermi level. The range is the span of those atoms' line-ups. That span is between single sites of a thin, relaxed slab, and isn't the mean's error. In 173 test designs the innermost atoms alone moved the mean by at most about 0.25 eV.", "bulk_HSE06_and_r2SCAN_edges_seconds_on_16_CPUs": 60, "crystals": ["HfO₂ is indexed in P21/c, with a = 5.092 Å, b = 5.184 Å, c = 5.259 Å, β = 99.3°, as DFT relaxed it.", "Bi is indexed in R-3m, with a = 4.521 Å, c = 12.034 Å, as DFT relaxed it. It started from the Crystallography Open Database's entry 9009658, which PET-MAD relaxed first."], "structure_relaxed_by_PET_MAD": {"cell_angstrom": [[9.924, 6.513, 0.0], [-10.182, 6.513, 0.0], [0.0, 0.0, 31.89]], "elements": ["O", "O", "O", "O", "O", "O", "O", "O", "O", "Hf", "Hf", "Hf", "O", "O", "O", "Hf", "Hf", "Hf", "Hf", "Hf", "Hf", "O", "O", "O", "Hf", "Hf", "Hf", "O", "O", "O", "O", "O", "O", "O", "O", "O", "O", "O", "O", "O", "O", "O", "O", "O", "O", "Hf", "Hf", "Hf", "O", "O", "O", "Hf", "Hf", "Hf", "Hf", "Hf", "Hf", "O", "O", "O", "Hf", "Hf", "Hf", "O", "O", "O", "O", "O", "O", "O", "O", "O", "O", "O", "O", "O", "O", "O", "O", "O", "O", "Hf", "Hf", "Hf", "O", "O", "O", "Hf", "Hf", "Hf", "Hf", "Hf", "Hf", "O", "O", "O", "Hf", "Hf", "Hf", "O", "O", "O", "O", "O", "O", "O", "O", "O", "Bi", "Bi", "Bi", "Bi", "Bi", "Bi", "Bi", "Bi", "Bi", "Bi", "Bi", "Bi", "Bi", "Bi", "Bi", "Bi", "Bi", "Bi", "Bi", "Bi", "Bi", "Bi", "Bi", "Bi", "Bi", "Bi", "Bi", "Bi", "Bi", "Bi", "Bi", "Bi", "Bi", "Bi", "Bi", "Bi", "Bi", "Bi", "Bi", "Bi", "Bi", "Bi"], "positions_angstrom": [[-1.777, 8.103, 5.5], [1.703, 1.59, 5.5], [4.925, 8.103, 5.5], [1.171, 8.955, 5.941], [-5.531, 8.955, 5.941], [-2.051, 2.442, 5.941], [-0.294, 12.294, 6.031], [3.186, 5.781, 6.031], [-3.516, 5.781, 6.031], [3.168, 8.015, 6.378], [-3.534, 8.015, 6.378], [-0.054, 1.502, 6.378], [3.315, 10.131, 6.38], [-3.387, 10.131, 6.38], [0.093, 3.618, 6.38], [1.325, 10.902, 6.647], [4.805, 4.388, 6.647], [-1.897, 4.388, 6.647], [-5.298, 5.097, 6.925], [-2.076, 11.61, 6.925], [1.404, 5.097, 6.925], [-7.236, 5.974, 6.684], [6.168, 5.974, 6.684], [-0.534, 5.974, 6.684], [-0.424, 8.026, 6.936], [-7.126, 8.026, 6.936], [6.279, 8.026, 6.936], [-0.626, 10.174, 7.434], [2.854, 3.661, 7.434], [-3.848, 3.661, 7.434], [1.572, 7.061, 7.64], [-5.13, 7.061, 7.64], [8.274, 7.061, 7.64], [-2.363, 7.959, 7.983], [1.117, 1.445, 7.983], [4.339, 7.959, 7.983], [1.56, 10.605, 8.615], [5.04, 4.091, 8.615], [-1.662, 4.091, 8.615], [-5.583, 4.788, 8.985], [-2.361, 11.302, 8.985], [1.119, 4.788, 8.985], [-0.148, 8.24, 9.221], [-6.85, 8.24, 9.221], [6.554, 8.24, 9.221], [-0.392, 10.426, 9.527], [3.088, 3.913, 9.527], [-3.614, 3.913, 9.527], [-0.188, 12.456, 9.63], [3.292, 5.942, 9.63], [-3.41, 5.942, 9.63], [1.348, 6.828, 9.787], [-5.354, 6.828, 9.787], [8.05, 6.828, 9.787], [-2.122, 7.497, 9.957], [1.358, 0.984, 9.957], [4.58, 7.497, 9.957], [2.641, 8.401, 10.111], [-4.056, 8.405, 10.12], [-0.579, 1.892, 10.108], [2.827, 10.437, 10.227], [-3.872, 10.442, 10.217], [-0.406, 3.916, 10.243], [-7.303, 6.084, 10.548], [6.1, 6.091, 10.541], [-0.596, 6.092, 10.572], [-1.881, 9.537, 10.775], [1.586, 3.029, 10.789], [4.812, 9.538, 10.783], [0.887, 10.226, 11.151], [4.373, 3.742, 11.13], [-2.334, 3.74, 11.17], [-5.111, 6.417, 11.797], [8.292, 6.439, 11.796], [1.568, 6.458, 11.831], [-2.307, 7.27, 12.126], [1.152, 0.745, 12.134], [4.357, 7.264, 12.128], [3.078, 10.684, 12.341], [-3.613, 10.703, 12.319], [-0.14, 4.187, 12.366], [-7.065, 6.324, 12.798], [6.36, 6.332, 12.79], [-0.403, 6.334, 12.784], [-0.251, 8.353, 13.207], [-6.936, 8.374, 13.081], [6.45, 8.374, 13.108], [-2.175, 9.252, 12.815], [1.304, 2.722, 12.846], [4.53, 9.25, 12.834], [1.128, 9.95, 13.112], [4.606, 3.437, 13.077], [-2.096, 3.439, 13.16], [-0.866, 10.734, 13.337], [2.607, 4.242, 13.348], [-4.099, 4.229, 13.399], [-3.955, 6.33, 13.406], [9.468, 6.326, 13.399], [2.81, 6.33, 13.365], [2.746, 8.538, 13.743], [-3.988, 8.58, 13.664], [-0.485, 2.027, 13.716], [1.292, 11.882, 13.83], [4.762, 5.382, 13.795], [-1.94, 5.418, 13.836], [-5.719, 6.249, 14.294], [7.681, 6.224, 14.28], [1.009, 6.219, 14.377], [-6.62, 17.344, 16.664], [-0.756, 11.811, 16.754], [-2.376, 16.292, 16.692], [6.404, 14.408, 16.753], [2.023, 15.386, 16.664], [0.573, 20.002, 16.544], [-5.084, 12.675, 16.776], [-4.81, 15.427, 18.279], [-9.035, 16.508, 18.248], [-0.414, 14.529, 18.237], [-1.86, 18.996, 18.154], [3.928, 13.527, 18.22], [2.386, 18.096, 18.19], [-3.177, 10.751, 18.226], [-7.276, 14.092, 20.766], [-1.421, 8.51, 20.766], [-2.949, 13.162, 20.766], [-4.478, 17.814, 20.766], [1.378, 12.231, 20.766], [-0.151, 16.884, 20.766], [4.176, 15.953, 20.766], [-6.853, 16.884, 22.379], [-0.997, 11.301, 22.379], [-2.526, 15.953, 22.379], [6.128, 14.092, 22.379], [1.801, 15.023, 22.379], [0.273, 19.675, 22.379], [-5.324, 12.231, 22.379], [-4.901, 15.023, 24.777], [-9.228, 15.953, 24.777], [-0.574, 14.092, 24.777], [-2.102, 18.745, 24.777], [3.753, 13.162, 24.777], [2.225, 17.814, 24.777], [-3.373, 10.37, 24.777], [-7.276, 14.092, 26.39], [-1.421, 8.51, 26.39], [-2.949, 13.162, 26.39], [-4.478, 17.814, 26.39], [1.378, 12.231, 26.39], [-0.151, 16.884, 26.39], [4.176, 15.953, 26.39]]}, "structure_relaxed_by_DFT": {"cell_angstrom": [[9.924, 6.513, 0.0], [-10.182, 6.513, 0.0], [0.0, 0.0, 31.89]], "elements": ["O", "O", "O", "O", "O", "O", "O", "O", "O", "Hf", "Hf", "Hf", "O", "O", "O", "Hf", "Hf", "Hf", "Hf", "Hf", "Hf", "O", "O", "O", "Hf", "Hf", "Hf", "O", "O", "O", "O", "O", "O", "O", "O", "O", "O", "O", "O", "O", "O", "O", "O", "O", "O", "Hf", "Hf", "Hf", "O", "O", "O", "Hf", "Hf", "Hf", "Hf", "Hf", "Hf", "O", "O", "O", "Hf", "Hf", "Hf", "O", "O", "O", "O", "O", "O", "O", "O", "O", "O", "O", "O", "O", "O", "O", "O", "O", "O", "Hf", "Hf", "Hf", "O", "O", "O", "Hf", "Hf", "Hf", "Hf", "Hf", "Hf", "O", "O", "O", "Hf", "Hf", "Hf", "O", "O", "O", "O", "O", "O", "O", "O", "O", "Bi", "Bi", "Bi", "Bi", "Bi", "Bi", "Bi", "Bi", "Bi", "Bi", "Bi", "Bi", "Bi", "Bi", "Bi", "Bi", "Bi", "Bi", "Bi", "Bi", "Bi", "Bi", "Bi", "Bi", "Bi", "Bi", "Bi", "Bi", "Bi", "Bi", "Bi", "Bi", "Bi", "Bi", "Bi", "Bi", "Bi", "Bi", "Bi", "Bi", "Bi", "Bi"], "positions_angstrom": [[-1.777, 8.103, 5.5], [1.703, 1.59, 5.5], [4.925, 8.103, 5.5], [1.171, 8.955, 5.941], [-5.531, 8.955, 5.941], [-2.051, 2.442, 5.941], [-0.294, 12.294, 6.031], [3.186, 5.781, 6.031], [-3.516, 5.781, 6.031], [3.168, 8.015, 6.378], [-3.534, 8.015, 6.378], [-0.054, 1.502, 6.378], [3.315, 10.131, 6.38], [-3.387, 10.131, 6.38], [0.093, 3.618, 6.38], [1.325, 10.902, 6.647], [4.805, 4.388, 6.647], [-1.897, 4.388, 6.647], [-5.298, 5.097, 6.925], [-2.076, 11.61, 6.925], [1.404, 5.097, 6.925], [-7.236, 5.974, 6.684], [6.168, 5.974, 6.684], [-0.534, 5.974, 6.684], [-0.424, 8.026, 6.936], [-7.126, 8.026, 6.936], [6.279, 8.026, 6.936], [-0.626, 10.174, 7.434], [2.854, 3.661, 7.434], [-3.848, 3.661, 7.434], [1.572, 7.061, 7.64], [-5.13, 7.061, 7.64], [8.274, 7.061, 7.64], [-2.363, 7.959, 7.983], [1.117, 1.445, 7.983], [4.339, 7.959, 7.983], [1.56, 10.605, 8.615], [5.04, 4.091, 8.615], [-1.662, 4.091, 8.615], [-5.583, 4.788, 8.985], [-2.361, 11.302, 8.985], [1.119, 4.788, 8.985], [-0.148, 8.24, 9.221], [-6.85, 8.24, 9.221], [6.554, 8.24, 9.221], [-0.392, 10.426, 9.527], [3.088, 3.913, 9.527], [-3.614, 3.913, 9.527], [-0.188, 12.456, 9.63], [3.292, 5.942, 9.63], [-3.41, 5.942, 9.63], [1.348, 6.828, 9.787], [-5.354, 6.828, 9.787], [8.05, 6.828, 9.787], [-2.122, 7.497, 9.957], [1.358, 0.984, 9.957], [4.58, 7.497, 9.957], [2.632, 8.403, 10.099], [-4.064, 8.404, 10.104], [-0.588, 1.889, 10.098], [2.823, 10.433, 10.232], [-3.874, 10.438, 10.219], [-0.41, 3.912, 10.247], [-7.31, 6.081, 10.523], [6.095, 6.089, 10.512], [-0.604, 6.088, 10.542], [-1.888, 9.536, 10.761], [1.58, 3.028, 10.771], [4.804, 9.543, 10.77], [0.881, 10.234, 11.14], [4.373, 3.748, 11.111], [-2.341, 3.742, 11.149], [-5.105, 6.368, 11.768], [8.297, 6.387, 11.768], [1.584, 6.393, 11.779], [-2.334, 7.267, 12.102], [1.131, 0.742, 12.11], [4.348, 7.266, 12.1], [3.066, 10.667, 12.329], [-3.618, 10.691, 12.3], [-0.152, 4.157, 12.348], [-7.059, 6.31, 12.786], [6.355, 6.317, 12.776], [-0.388, 6.309, 12.774], [-0.249, 8.348, 13.107], [-6.928, 8.359, 12.967], [6.451, 8.368, 13.029], [-2.182, 9.244, 12.809], [1.304, 2.712, 12.851], [4.523, 9.243, 12.837], [1.117, 9.943, 13.115], [4.599, 3.423, 13.064], [-2.102, 3.425, 13.162], [-0.874, 10.721, 13.336], [2.61, 4.214, 13.333], [-4.103, 4.216, 13.387], [-3.942, 6.321, 13.398], [9.466, 6.326, 13.398], [2.792, 6.314, 13.353], [2.72, 8.518, 13.704], [-4.012, 8.57, 13.622], [-0.506, 2.006, 13.689], [1.284, 11.889, 13.8], [4.756, 5.372, 13.753], [-1.946, 5.408, 13.798], [-5.727, 6.247, 14.256], [7.661, 6.237, 14.245], [0.993, 6.195, 14.278], [-6.656, 17.29, 16.544], [-0.766, 11.725, 16.682], [-2.378, 16.27, 16.62], [6.414, 14.337, 16.679], [1.972, 15.396, 16.531], [0.443, 20.06, 16.615], [-5.118, 12.71, 16.662], [-4.832, 15.434, 18.225], [-9.05, 16.405, 18.211], [-0.43, 14.48, 18.177], [-1.945, 18.937, 18.233], [3.867, 13.503, 18.104], [2.357, 18.135, 18.127], [-3.234, 10.733, 18.146], [-7.245, 14.115, 20.588], [-1.389, 8.532, 20.588], [-2.918, 13.185, 20.588], [-4.446, 17.837, 20.588], [1.409, 12.254, 20.588], [-0.119, 16.907, 20.588], [4.208, 15.976, 20.588], [-6.821, 16.907, 22.2], [-0.966, 11.324, 22.2], [-2.494, 15.976, 22.2], [6.16, 14.115, 22.2], [1.833, 15.046, 22.2], [0.304, 19.698, 22.2], [-5.293, 12.254, 22.2], [-4.869, 15.046, 24.599], [-9.196, 15.976, 24.599], [-0.542, 14.115, 24.599], [-2.071, 18.768, 24.599], [3.784, 13.185, 24.599], [2.256, 17.837, 24.599], [-3.341, 10.394, 24.599], [-7.245, 14.115, 26.212], [-1.389, 8.532, 26.212], [-2.918, 13.185, 26.212], [-4.446, 17.837, 26.212], [1.409, 12.254, 26.212], [-0.119, 16.907, 26.212], [4.208, 15.976, 26.212]]}, "run_times": ["search of a film's placings with PET-MAD (150 atoms): 149 s on 16 vCPUs (AMD EPYC).", "r²SCAN+rVV10 relaxation of a slab, 5 runs (42 to 150 atoms): 63 to 631 s each on 16 vCPUs (AMD EPYC).", "r²SCAN+rVV10 levels of a slab (150 atoms): 224 s on 16 vCPUs (AMD EPYC)."]}